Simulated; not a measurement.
{"formula": "Li2PbGeS4", "space_group": "I-42m", "property": "second-order optical susceptibility", "method": {"name": "r²SCAN perturbation theory to third order, for the electrons at low frequency with the ions held", "program": "The DFT code, with our own scripts for the figures over directions", "known_error": "In our tests on 17 crystals with gaps over 1.5 eV in r²SCAN, a main entry was typically 15% from the one measured with infrared light and at worst 3 times it, in NaNO₂, and small entries were far rougher."}, "notes": ["The response has local fields but no excitons, and keeps r²SCAN's own gap, which is about 2.7 eV on its k-mesh, though a mesh can miss the band edges.", "d is half of χ⁽²⁾, in Voigt's notation with x, y and z along a, b and c. Symmetry, and Kleinman's at low frequency, gives the entries that aren't listed, and all change sign in the inverted crystal.", "A powder's d is Kurtz and Perry's root mean square over orientations, which ignores phase matching. The largest d is a size, without its sign.", "If spin–orbit coupling, which this response leaves out, makes the real gap narrower than r²SCAN's is without it, the electrons' response is probably larger.", "The tests that give the known error had no compound of Pb.", "The remaining notes are on the crystal's structure and ground state.", "The gap in r²SCAN is typically 20 to 30% too narrow, by our tests.", "With spin–orbit coupling a gap in r²SCAN is usually too narrow, so it needn't be nearer the real one than the gap without."], "caution": "Some of these results are doubtful; see the notes after them.", "values": {"powder_d_pm_per_V": 14.9, "largest_d_with_pump_and_harmonic_polarised_alike_pm_per_V": 20.4, "light_polarised_for_that_d": "at θ = 55° from z and φ = 45° from x", "d_pm_per_V": {"d14": -17.7}, "refractive_indices_for_light_polarised": {"across c": 2.584, "along c": 2.595}, "miller_ratio_pm_per_V": 0.081}, "structure": {"cell": {"a": 6.523, "c": 7.872}, "sites": [["Li", "4d", 0, 0.5, 0.25], ["Pb", "2a", 0, 0, 0], ["Ge", "2b", 0, 0, 0.5], ["S", "8i", 0.197, 0.197, 0.3388]], "relaxed_in": "r²SCAN", "starting_structure": "a measured one from the Crystallography Open Database"}, "ground_state": {"method": "r²SCAN", "program": "dft", "energy_above_hull_meV_per_atom": 0, "magnetic_order": "none"}, "notes_on_the_results": {"notes": ["Miller's ratio is the powder's d over the cube of the mean linear susceptibility. The run bounds its own numerical error at 0.04 pm/V in an entry of d.", "A polar vibration, at 13 cm⁻¹, is too near zero to tell whether the crystal would distort."]}, "run_times": {"this_property": ["r²SCAN DFPT Raman tensors and χ⁽²⁾ with their ground state (8 atoms, 4×4×4 k-mesh, 6×6×6 k-mesh for the density and further k-points of its own for the field's response): 33 s on 16 vCPUs (AMD EPYC)."]}}